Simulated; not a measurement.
{"material": "amorphous SiO₂/largely crystalline HfO₂ with an oxide layer of 75% Tb and 25% Mg", "family": "dipole layers between amorphous silica and largely crystalline hafnia", "design": {"dopant": "Tb", "codopant": "Mg", "share": 25}, "added_cations_1e14_per_cm2": {"Mg": 1.81, "Tb": 5.44}, "method": "Learned potentials made this structure. NEP89 quenched the two films, and PET-MAD relaxed them, and then, with every mass set to 25 u, melted the middle of the stack at 5000 K, held it at 3200 K for 4.5 ps, cooled it to 1400 K in 9 ps and then to 100 K, and relaxed it. r²SCAN in our DFT code at 500 eV (PAW, Γ point, dipole correction) then relaxed it for up to 12 steps, towards 0.12 eV/Å. Atoms tagged 0 stayed where the potentials put them, and those tagged 2 moved as one body. The undoped stacks' and crystalline oxides' values were calculated beforehand in our DFT code, with the same PAW files. A threshold shift is the vacuum step of a blank, which is the same stack with a layer of HfO₂, less this stack's. The learned potential is poor for open 4f shells, so it melted Y in place of Tb, and only the DFT relaxation tells the two apart. There Tb is trivalent, with its 4f electrons held in the core, so their levels are left out of the gap.", "check_against_measurements": "This method missed its check: for six elements, differences between mean shifts were 0.32 V off, where 0.25 was allowed and predicting no change gives 0.44. That supports a large change's direction, and not its size. The other quantities are unchecked. No measured shift was compared for Tb.", "limits": "There is no silicon channel, gate metal or fixed charge, and the layer was put at the interface by hand. The potentials have no explicit long-range electrostatics. PET-MAD's energies favour large dipoles more than r²SCAN's do, so it probably exaggerates differences between layers. The slab's free faces can set its gap. The melt's height is fixed by an assumed volume for each oxide, which the added thickness mostly repeats.", "note": "This is one small glass. Its step scatters from glass to glass by 0.6 to 1.2 V, depending on the layer, so only the mean of many is a prediction. A state's shares are as our DFT code divides it among the atoms, and another division would give other shares.", "caution": "Some of these results are doubtful; see the notes after them.", "zero_of_the_shifts": "The blank only adds HfO₂ to HfO₂, which should shift nothing, yet its vacuum step lies 0.26 ± 0.05 V from that of the stack with no layer, for an unknown cause. So the zero of these shifts is unsure by about that much, and those from the blank were mostly more negative than the measured ones.", "threshold_shift_of_all_cells_V": {"mean": -0.389, "standard_error": 0.071, "cells": 128, "mean_from_the_stack_with_no_layer": -0.124}, "r2SCAN": {"vacuum_step_hafnia_less_silica_eV": -0.44, "slab_gap_eV": 3.91, "highest_filled_state_shares": {"O": 0.94, "Si": 0.0, "Hf": 0.06, "Tb": 0.0, "Mg": 0.0}, "lowest_empty_state_shares": {"O": 0.58, "Si": 0.13, "Hf": 0.03, "Tb": 0.08, "Mg": 0.18}, "threshold_shift_V": -1.262, "largest_force_left_eV_per_angstrom": 0.069, "dopants": {"Mg": {"effective_coordination_number": 3.23, "oxygen_bond_angstrom": 1.918, "share_of_its_oxygens_on_Si": 0.5, "share_of_its_oxygens_on_Hf": 0.83}, "Tb": {"effective_coordination_number": 5.06, "oxygen_bond_angstrom": 2.269, "share_of_its_oxygens_on_Si": 0.46, "share_of_its_oxygens_on_Hf": 0.62}}, "Si_O_Si_bridges": 41, "oxygens_on_one_Si": 14, "O_O_bonds": 0}, "structure_from_the_learned_potentials": {"cell_angstrom": [10.5, 10.5, 29.0], "elements": "O O O O O Si Si Si Si O Si Si O O O O O O O O Si Si O O Si Si O O O O Si O O Si Si O O Si O O Si Si Si Si O Si O O O O O O Si Si O O O Si O O O O O Si O O O O O Si O O Hf O Hf Hf Hf Hf O O O O O O O O O O O Hf O O O O O O O O O O O O O O Hf Hf Hf O O O O O Hf Hf Hf O O O O O Hf Hf Hf Hf Hf Hf O Hf O Hf Hf O O O O O Hf Hf O O Hf O O O Tb O Mg Tb O Tb O O Mg O O O O Tb O Tb O Tb O", "tags": "0110100111100100111001010110001111000011111110111000011100000000001110012211112111212112212221211212122112122121212112121221222211221111212221121111111111111111111", "positions_angstrom": [[1.5, 6.109, 8.743], [6.422, 2.037, 12.607], [8.415, 3.545, 13.066], [9.453, 1.032, 5.416], [8.618, 8.67, 11.02], [4.208, 8.184, 6.421], [9.647, 2.476, 6.211], [8.674, 7.046, 11.015], [1.765, 8.795, 10.788], [1.926, 7.41, 11.71], [7.896, 4.597, 9.708], [3.072, 6.487, 8.61], [7.533, 4.379, 8.113], [2.3, 4.637, 11.26], [8.498, 3.562, 5.798], [2.8, 2.696, 7.735], [2.333, 1.886, 10.017], [1.109, 2.638, 12.198], [3.901, 2.627, 11.905], [9.347, 2.106, 7.774], [7.524, 4.675, 6.526], [6.952, 3.567, 12.261], [7.769, 8.031, 7.855], [4.321, 1.002, 13.911], [6.704, 9.218, 7.885], [0.37, 7.186, 8.996], [7.275, 4.09, 17.18], [3.265, 4.152, 5.651], [8.193, 6.123, 6.142], [9.105, 8.671, 5.615], [2.402, 2.901, 11.326], [8.957, 6.124, 18.732], [9.314, 0.443, 9.914], [4.903, 1.494, 12.483], [9.963, 10.041, 5.928], [0.976, 9.902, 5.408], [5.645, 8.907, 6.7], [2.952, 1.328, 8.6], [5.1, 0.233, 11.461], [3.15, 6.19, 15.495], [6.418, 2.718, 16.789], [2.99, 6.124, 11.497], [9.506, 10.051, 11.268], [4.164, 6.742, 14.325], [1.117, 8.573, 9.336], [2.338, 2.895, 6.179], [0.635, 9.649, 11.595], [3.711, 6.557, 10.115], [7.61, 6.198, 10.134], [3.351, 7.867, 7.774], [0.69, 3.065, 6.047], [9.98, 10.101, 7.55], [4.397, 5.188, 6.289], [4.684, 10.112, 10.018], [5.81, 9.175, 9.316], [9.029, 0.24, 12.596], [5.934, 4.643, 6.086], [2.359, 10.478, 6.023], [3.961, 5.355, 7.858], [3.424, 9.337, 5.601], [2.252, 0.192, 7.655], [2.692, 1.472, 5.429], [4.458, 0.77, 8.864], [8.807, 7.499, 6.748], [10.143, 7.243, 7.611], [4.354, 6.725, 5.674], [3.233, 9.45, 10.536], [9.353, 4.185, 10.218], [6.869, 3.723, 10.649], [9.003, 0.622, 8.331], [7.481, 0.161, 7.902], [10.117, 6.725, 10.326], [3.876, 5.044, 23.163], [5.026, 3.293, 23.588], [1.894, 8.451, 19.378], [5.486, 1.607, 19.278], [1.544, 4.899, 15.974], [6.704, 8.255, 15.957], [10.276, 3.303, 23.592], [7.652, 8.606, 17.806], [6.573, 6.937, 19.947], [9.089, 3.735, 19.243], [2.584, 3.3, 23.539], [2.17, 8.956, 17.524], [5.346, 5.044, 21.774], [6.535, 3.222, 20.007], [6.693, 2.692, 15.22], [5.345, 8.546, 21.771], [10.272, 10.302, 23.587], [9.462, 7.519, 17.361], [7.83, 10.3, 23.537], [7.872, 8.55, 21.58], [5.347, 1.547, 21.769], [3.93, 2.955, 19.628], [2.581, 10.297, 23.534], [1.402, 10.343, 19.998], [6.121, 4.65, 13.068], [2.625, 1.552, 21.579], [1.261, 3.348, 19.923], [2.623, 8.551, 21.575], [0.105, 3.812, 17.1], [5.023, 10.296, 23.584], [5.021, 6.794, 23.586], [5.353, 5.17, 18.632], [7.308, 4.983, 19.288], [1.211, 10.302, 22.061], [2.351, 1.613, 19.439], [7.874, 5.048, 21.582], [10.272, 6.799, 23.588], [2.381, 4.892, 17.981], [7.829, 6.803, 23.537], [7.015, 9.786, 14.921], [6.464, 3.296, 22.062], [9.156, 2.474, 17.633], [1.214, 3.303, 22.063], [6.461, 10.223, 19.875], [9.839, 0.91, 18.546], [7.876, 1.552, 21.581], [2.106, 1.567, 17.452], [7.833, 3.3, 23.539], [3.632, 5.026, 19.456], [3.874, 8.545, 23.16], [9.124, 8.549, 23.165], [0.257, 4.93, 18.887], [6.46, 6.796, 22.063], [9.127, 5.049, 23.166], [2.58, 6.801, 23.53], [3.879, 1.546, 23.163], [1.178, 6.61, 19.92], [3.265, 1.747, 15.825], [6.462, 10.298, 22.062], [0.095, 8.551, 21.775], [7.141, 1.627, 17.805], [3.758, 7.408, 19.395], [2.524, 3.352, 15.184], [8.864, 6.473, 12.526], [9.128, 1.552, 23.166], [5.486, 8.407, 19.185], [0.097, 1.555, 21.775], [2.625, 5.046, 21.577], [1.209, 6.8, 22.059], [8.279, 6.854, 15.6], [10.313, 8.733, 18.674], [0.095, 5.05, 21.773], [7.262, 4.93, 14.796], [0.449, 5.433, 14.281], [3.351, 7.979, 16.468], [8.053, 1.088, 14.266], [5.704, 6.629, 14.899], [0.586, 10.438, 16.764], [3.826, 8.33, 14.449], [3.872, 6.153, 12.842], [3.169, 9.956, 13.817], [3.995, 0.304, 19.242], [4.884, 2.312, 17.151], [10.136, 8.741, 15.778], [2.132, 0.234, 15.184], [10.286, 4.331, 12.146], [5.115, 8.419, 17.201], [10.031, 7.352, 14.167], [9.459, 1.441, 15.889], [8.716, 9.887, 19.56], [0.514, 6.339, 17.069]]}, "structure_after_r2SCAN": {"cell_angstrom": [10.5, 10.5, 29.0], "elements": "O O O O O Si Si Si Si O Si Si O O O O O O O O Si Si O O Si Si O O O O Si O O Si Si O O Si O O Si Si Si Si O Si O O O O O O Si Si O O O Si O O O O O Si O O O O O Si O O Hf O Hf Hf Hf Hf O O O O O O O O O O O Hf O O O O O O O O O O O O O O Hf Hf Hf O O O O O Hf Hf Hf O O O O O Hf Hf Hf Hf Hf Hf O Hf O Hf Hf O O O O O Hf Hf O O Hf O O O Tb O Mg Tb O Tb O O Mg O O O O Tb O Tb O Tb O", "tags": "0110100111100100111001010110001111000011111110111000011100000000001110012211112111212112212221211212122112122121212112121221222211221111212221121111111111111111111", "positions_angstrom": [[1.5, 6.109, 8.743], [6.473, 2.104, 12.43], [8.487, 3.592, 12.858], [9.453, 1.032, 5.416], [8.561, 8.68, 10.92], [4.208, 8.184, 6.421], [9.647, 2.476, 6.211], [8.594, 7.054, 10.958], [1.772, 8.775, 10.752], [1.917, 7.385, 11.647], [7.958, 4.614, 9.652], [3.072, 6.487, 8.61], [7.533, 4.379, 8.113], [2.32, 4.654, 11.179], [8.498, 3.562, 5.798], [2.8, 2.696, 7.735], [2.299, 1.854, 9.999], [1.124, 2.676, 12.151], [3.943, 2.678, 11.759], [9.347, 2.106, 7.774], [7.524, 4.675, 6.526], [7.008, 3.625, 12.1], [7.769, 8.031, 7.855], [4.418, 1.204, 13.845], [6.704, 9.218, 7.885], [0.362, 7.181, 9.003], [7.306, 4.476, 16.854], [3.265, 4.152, 5.651], [8.193, 6.123, 6.142], [9.105, 8.671, 5.615], [2.411, 2.918, 11.269], [8.956, 6.478, 18.337], [9.319, 0.471, 9.915], [4.955, 1.578, 12.38], [9.963, 10.041, 5.928], [0.976, 9.902, 5.408], [5.645, 8.907, 6.7], [2.952, 1.328, 8.6], [5.085, 0.239, 11.447], [3.274, 6.325, 15.38], [6.42, 3.124, 16.454], [3.011, 6.127, 11.453], [9.478, 10.024, 11.226], [4.215, 6.902, 14.184], [1.124, 8.57, 9.298], [2.338, 2.895, 6.179], [0.583, 9.54, 11.578], [3.742, 6.584, 10.086], [7.591, 6.202, 10.035], [3.351, 7.867, 7.774], [0.69, 3.065, 6.047], [9.98, 10.101, 7.55], [4.397, 5.188, 6.289], [4.682, 10.108, 10.009], [5.81, 9.171, 9.31], [9.058, 0.094, 12.619], [5.934, 4.643, 6.086], [2.359, 10.478, 6.023], [3.961, 5.355, 7.858], [3.424, 9.337, 5.601], [2.252, 0.192, 7.655], [2.692, 1.472, 5.429], [4.458, 0.77, 8.864], [8.807, 7.499, 6.748], [10.143, 7.243, 7.611], [4.354, 6.725, 5.674], [3.222, 9.455, 10.505], [9.438, 4.281, 10.124], [6.949, 3.662, 10.489], [9.003, 0.622, 8.331], [7.481, 0.161, 7.902], [10.101, 6.776, 10.355], [3.848, 5.401, 22.81], [4.998, 3.65, 23.235], [1.856, 8.809, 19.04], [5.503, 1.964, 18.928], [1.53, 5.184, 15.692], [6.735, 8.567, 15.69], [10.248, 3.66, 23.239], [7.77, 8.993, 17.425], [6.548, 7.314, 19.591], [9.089, 4.101, 18.942], [2.556, 3.658, 23.186], [2.262, 9.306, 17.215], [5.319, 5.402, 21.421], [6.534, 3.585, 19.649], [6.763, 3.057, 14.906], [5.318, 8.903, 21.419], [10.245, 10.659, 23.234], [9.529, 7.829, 16.95], [7.803, 10.657, 23.184], [7.845, 8.907, 21.227], [5.32, 1.905, 21.416], [3.938, 3.288, 19.311], [2.554, 10.655, 23.182], [1.38, 10.704, 19.641], [6.206, 4.804, 12.772], [2.598, 1.91, 21.226], [1.244, 3.68, 19.586], [2.596, 8.909, 21.222], [0.081, 4.164, 16.784], [4.996, 10.654, 23.231], [4.993, 7.152, 23.234], [5.345, 5.512, 18.275], [7.307, 5.35, 18.931], [1.184, 10.66, 21.708], [2.358, 1.966, 19.114], [7.847, 5.406, 21.229], [10.244, 7.156, 23.235], [2.379, 5.18, 17.696], [7.802, 7.16, 23.185], [6.902, 10.133, 14.695], [6.437, 3.654, 21.709], [9.143, 2.811, 17.372], [1.187, 3.66, 21.711], [6.458, 10.573, 19.526], [9.803, 1.25, 18.28], [7.848, 1.909, 21.228], [2.086, 1.944, 17.142], [7.806, 3.657, 23.186], [3.651, 5.343, 19.139], [3.846, 8.903, 22.807], [9.097, 8.906, 22.812], [0.263, 5.288, 18.577], [6.433, 7.153, 21.71], [9.1, 5.406, 22.813], [2.552, 7.158, 23.178], [3.852, 1.903, 22.81], [1.124, 6.974, 19.59], [3.235, 2.108, 15.527], [6.435, 10.655, 21.709], [0.068, 8.909, 21.422], [7.132, 2.007, 17.452], [3.707, 7.716, 19.032], [2.473, 3.665, 14.8], [8.685, 6.52, 12.484], [9.1, 1.909, 22.814], [5.414, 8.777, 18.907], [0.07, 1.912, 21.423], [2.597, 5.404, 21.224], [1.182, 7.158, 21.706], [8.363, 7.277, 15.237], [10.367, 9.084, 18.256], [0.068, 5.408, 21.42], [7.448, 5.307, 14.416], [0.478, 5.808, 13.993], [3.382, 8.045, 16.406], [8.106, 1.347, 14.1], [5.786, 6.877, 14.638], [0.604, 10.765, 16.502], [3.77, 8.457, 14.254], [3.905, 6.18, 12.767], [3.266, 10.157, 13.783], [4.011, 0.649, 18.892], [4.882, 2.723, 16.804], [10.293, 9.035, 15.396], [2.098, 0.609, 14.882], [10.387, 4.45, 12.082], [5.158, 8.679, 16.938], [10.128, 7.814, 13.699], [9.53, 1.773, 15.646], [8.72, 10.139, 19.225], [0.625, 6.688, 16.801]]}, "notes_on_the_results": {"known_limit": "Where our DFT code holds a lanthanide's 4f shell in the core, it uses pslibrary's PAW files with an added f projector. That projector was set by agreement with VASP, so a repeat in VASP isn't wholly independent. "}, "run_times": ["melt and quench of 2 cells with the learned potential PET-MAD, 64 runs (163 atoms): 2,876 to 5,284 s each on 4 vCPUs (AMD EPYC, Intel Xeon).", "r²SCAN relaxation in our DFT code, 128 runs (163 atoms): 132 to 1,214 s each on 16 vCPUs (AMD EPYC, Intel Xeon).", "HSE06 single point in our DFT code, 4 runs (163 atoms): 536 to 1,090 s each on 16 vCPUs (AMD EPYC, Intel Xeon)."]}